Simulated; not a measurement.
{"formula": "Tl2CdUS4", "space_group": "P2/m", "property": "orbital make-up of the electronic states", "method": {"name": "r²SCAN+rVV10, with Löwdin's projections of the states", "program": "our DFT code", "known_error": "In our tests on 61 crystals, our DFT code and VASP agreed within 0.05 eV on a centre and 1 point on a share nine times in ten, but another choice of orbitals often changes a share by 10 to 60% of itself, and typically moves a centre by 0.1 eV, or by 0.3 for an early metal's d and 0.7 for a metal's p."}, "notes": ["Our DFT code projects the states on free atoms' orbitals, made orthogonal by Löwdin's method, and our own script averages over energy, so counts and shares are approximate.", "A shell's centre is the mean energy of the middle 80% of its filled states, over all its element's atoms, and its marks are the means around their 10% and 90% points. Its count includes its share of the bonds, so a formally empty shell has one too.", "In our tests against measurement (in arXiv:1505.05245 and arXiv:2007.11150), r²SCAN put the d states of Zn and Cd 1.6 to 3.2 eV too high.", "Energies are from the valence-band top, and states are counted down to −12 eV, or −17 for Tl 6s, Tl 6p, Cd 4d, U 6d and S 3p. A shell may have gaps between its marks, so its centre is a mean and needn't be a level. Weight in a distant band can pull a mark far out, and the centre too.", "In reality the 5f states of U are much changed by spin–orbit coupling and by correlation, which are left out, so their figures are only a rough guide.", "The shares of the highest filled and the lowest empty state are means over any states that are degenerate with them. Those within 0.3 eV can differ, since a flatter band nearby can outweigh that state.", "The rest of the states lies in shells that aren't named, such as most elements' outer s, or in no orbital, as between the atoms. Most metals' empty p shells aren't projected on, so their neighbours' counts and shares take in part of that weight.", "The d shell of U is wide enough to take in part of the neighbours' states, so its weight in the filled states can be too high.", "These states are calculated without spin–orbit coupling, which would split Tl 6p.", "The remaining notes are on the crystal's structure and ground state.", "A partly filled 5f shell has several states in r²SCAN, and a calculation can end in one that is up to 0.1 eV per atom above the lowest, with another gap and another ranking of the magnetic orders.", "The ground state's moments on uranium are the spins alone, without the orbital moments that spin–orbit coupling brings. The real moments on uranium, and their order, may be quite different, or they may vanish.", "r²SCAN puts the filled 5f levels of uranium too high and the empty ones too low, so the real gap may be much wider than r²SCAN's.", "The ground state's two gaps alone don't show whether spin–orbit coupling has inverted the bands.", "With spin–orbit coupling a gap in r²SCAN+rVV10 is usually too narrow, unless the bands are inverted, so it needn't be nearer the real one than the gap without.", "r²SCAN+rVV10 can choose the wrong magnetic order, or give one to a crystal that really has none."], "caution": "The crystal's structure or ground state is in some doubt; see the notes after the results.", "values": {"filled_shells": {"Tl 6s": {"electrons_per_atom": 1.9, "centre_eV": -5.15, "lower_mark_eV": -6.9, "upper_mark_eV": -1.8}, "Tl 6p": {"electrons_per_atom": 0.9, "centre_eV": null, "lower_mark_eV": null, "upper_mark_eV": -2.3}, "Cd 4d": {"electrons_per_atom": 10.0, "centre_eV": -8.91, "lower_mark_eV": -9.0, "upper_mark_eV": -8.8}, "U 6d": {"electrons_per_atom": 2.4, "centre_eV": null, "lower_mark_eV": null, "upper_mark_eV": -2.2}, "U 5f": {"electrons_per_atom": 2.9, "centre_eV": -1.07, "lower_mark_eV": -3.0, "upper_mark_eV": -0.3}, "S 3p": {"electrons_per_atom": 4.6, "centre_eV": -3.14, "lower_mark_eV": -5.3, "upper_mark_eV": -1.8}}, "shares_within_0.3_eV_of_the_valence_band_top_percent": {"U 5f": 82, "S 3p": 11, "U 6d": 4, "Tl 6p": 1, "the rest": 2}, "shares_within_0.3_eV_of_the_conduction_band_bottom_percent": {"U 5f": 78, "S 3p": 10, "Tl 6p": 6, "U 6d": 1, "Tl 6s": 1, "the rest": 4}, "shares_of_the_highest_filled_state_percent": {"U 5f": 84, "S 3p": 15, "the rest": 1}, "shares_of_the_lowest_empty_state_percent": {"U 5f": 83, "Tl 6p": 6, "S 3p": 6, "the rest": 4}, "other_spins_edge_below_the_valence_band_top_eV": 0.99, "other_spins_edge_above_the_conduction_band_bottom_eV": 0.43, "top_and_bottom_have_opposite_spins": false}, "structure": {"cell": {"a": 6.688, "b": 4.034, "c": 7.866, "beta": 107.88}, "sites": [["Tl", "1a", 0, 0, 0], ["Tl", "1e", 0.5, 0.5, 0], ["Cd", "1f", 0, 0.5, 0.5], ["U", "1g", 0.5, 0, 0.5], ["S", "2m", 0.2374, 0, 0.6975], ["S", "2n", 0.2726, 0.5, 0.2949]], "relaxed_in": "r²SCAN+rVV10", "starting_structure": "a calculated one from the Alexandria database"}, "ground_state": {"method": "r²SCAN+rVV10", "program": "our DFT code", "energy_above_hull_meV_per_atom": 25, "magnetic_order": "ferromagnetic", "kind_of_order_is_decided_in_this_method": false}, "notes_on_the_results": {"notes": ["Part of Tl 6p lies far down, among the s bands, which pull its lower mark down to −13.1 eV, and can pull its centre too, which comes out at −5.52 eV, so neither is given as a value.", "Part of U 6d lies far down, among the s bands, which pull its lower mark down to −13.3 eV, and can pull its centre too, which comes out at −5.43 eV, so neither is given as a value.", "The remaining notes are on the crystal's structure and ground state.", "The magnetic order is undecided, since the states that were compared may fill their orbitals differently.", "The gap depends on the magnetic order: on the k-points of the final runs in r²SCAN+rVV10, an order with opposed spins at +16.0 meV per U has a gap about 0.4 eV wider than the given order's."]}, "run_times": {"this_property": ["Our DFT code, r²SCAN+rVV10 single point with density of states, 2 runs (8 atoms, 1,008-point k-mesh for the density of states, spin-polarised): 63 s (140 k-points) and 6.7 min (420 k-points) on 16 vCPUs (Intel Xeon)."]}}